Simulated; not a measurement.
{"series": "Ions by the loss of Br from M(NtBu)Br3, in the gas", "what_changes": "the central atom, M", "about": "These values are gathered from the members' own records, and the series may have further members that aren't given here. A pair of members is compared in the methods that have both. The methods disagree on it if two put it in opposite orders, each by more than any stated margin, and it's otherwise too close to tell if one is within that margin. Signs are counted likewise. A percentage is null where the mean size is within the margin. Agreement between methods doesn't show that they're right.", "quantities": [{"quantity": "the threshold at 0 K of dissociative attachment, with the electron on what is lost, in eV", "methods_and_checks": ["A threshold is the least energy that an electron has to bring for the parts at rest, with no barrier or resonance calculated, and a negative one means that the step gives out energy. Single points in PySCF, in a triple-zeta basis with diffuse functions (quadruple zeta for CCSD(T)), on ωB97X-D3(BJ) structures, with a shared spin–orbit shift and, unless the value is vertical, zero-point energy. A member may never have been made. Each ion has the lowest form that any start reached. Other isomers weren't searched for, and may lie lower. Thresholds of attachment aren't checked against measurements."], "members": [{"member": "e⁻ + V(NtBu)Br3 → V(NtBu)Br2 + Br⁻", "note": "The double hybrid lies 1.24 eV outside the other functionals' range for this value. Either side may be wrong, as where one determinant describes a species badly. In the reference determinant of B2GP-PLYP-D3(BJ), V(NtBu)Br2 is a mixture of spins (⟨S²⟩ is 1.25, against 0.75 for a pure doublet), which makes B2GP-PLYP-D3(BJ) less sure.", "ωB97M-V": -0.69, "PBE0-D3(BJ)": -0.43, "r²SCAN-D4": -0.11, "B2GP-PLYP-D3(BJ)": 1.13}, {"member": "e⁻ + Nb(NtBu)Br3 → Nb(NtBu)Br2 + Br⁻", "ωB97M-V": 0.53, "PBE0-D3(BJ)": 0.67, "r²SCAN-D4": 0.71, "B2GP-PLYP-D3(BJ)": 0.89}, {"member": "e⁻ + Ta(NtBu)Br3 → Ta(NtBu)Br2 + Br⁻", "ωB97M-V": 0.9, "PBE0-D3(BJ)": 1.0, "r²SCAN-D4": 0.99, "B2GP-PLYP-D3(BJ)": 1.19}], "agreement": {"margin": 0.05, "all methods": {"on_each_member's_sign": {"agree": 2, "disagree": 1}, "on_each_pair's_order": {"agree": 2, "disagree": 1}}, "PBE0-D3(BJ) against ωB97M-V": {"on_each_member's_sign": {"agree": 3, "disagree": 0}, "on_each_pair's_order": {"agree": 3, "disagree": 0}, "mean_difference": 0.167, "mean_absolute_difference_as_percent_of_the_mean_size": 23.6, "mean_absolute_difference_in_changes_between_members_as_percent_of_their_mean_size": 10.1}, "r²SCAN-D4 against ωB97M-V": {"on_each_member's_sign": {"agree": 3, "disagree": 0}, "on_each_pair's_order": {"agree": 3, "disagree": 0}, "mean_difference": 0.283, "mean_absolute_difference_as_percent_of_the_mean_size": 40.1, "mean_absolute_difference_in_changes_between_members_as_percent_of_their_mean_size": 30.8}, "B2GP-PLYP-D3(BJ) against ωB97M-V": {"on_each_member's_sign": {"agree": 2, "disagree": 1}, "on_each_pair's_order": {"agree": 2, "disagree": 1}, "mean_difference": 0.823, "mean_absolute_difference_as_percent_of_the_mean_size": 116.5, "mean_absolute_difference_in_changes_between_members_as_percent_of_their_mean_size": 96.2}}}, {"quantity": "the threshold at 0 K of dissociative ionisation, in eV", "methods_and_checks": ["A threshold is the least energy that an electron has to bring for the parts at rest, with no barrier or resonance calculated, and a negative one means that the step gives out energy. Single points in PySCF, in a triple-zeta basis with diffuse functions (quadruple zeta for CCSD(T)), on ωB97X-D3(BJ) structures, with a shared spin–orbit shift and, unless the value is vertical, zero-point energy. A member may never have been made. Each ion has the lowest form that any start reached. Other isomers weren't searched for, and may lie lower. The check that follows covers only the members that are marked as within it. On 16 measured thresholds of dissociative ionisation (of halomethanes, three hydrides and three carbonyls), ωB97M-V is off by a mean of 0.25 eV (2.1%), which passes the limit of 3% that was set beforehand, as do its trends."], "members": [{"member": "e⁻ + V(NtBu)Br3 → V(NtBu)Br2⁺ + Br + 2 e⁻", "ωB97M-V": 11.14, "PBE0-D3(BJ)": 11.22, "r²SCAN-D4": 11.3, "B2GP-PLYP-D3(BJ)": 11.3}, {"member": "e⁻ + Nb(NtBu)Br3 → Nb(NtBu)Br2⁺ + Br + 2 e⁻", "ωB97M-V": 11.35, "PBE0-D3(BJ)": 11.37, "r²SCAN-D4": 11.42, "B2GP-PLYP-D3(BJ)": 11.4}, {"member": "e⁻ + Ta(NtBu)Br3 → Ta(NtBu)Br2⁺ + Br + 2 e⁻", "ωB97M-V": 11.76, "PBE0-D3(BJ)": 11.75, "r²SCAN-D4": 11.82, "B2GP-PLYP-D3(BJ)": 11.8}], "agreement": {"margin": 0.05, "all methods": {"on_each_member's_sign": {"agree": 3, "disagree": 0}, "on_each_pair's_order": {"agree": 3, "disagree": 0}}, "PBE0-D3(BJ) against ωB97M-V": {"on_each_member's_sign": {"agree": 3, "disagree": 0}, "on_each_pair's_order": {"agree": 3, "disagree": 0}, "mean_difference": 0.03, "mean_absolute_difference_as_percent_of_the_mean_size": 0.3, "mean_absolute_difference_in_changes_between_members_as_percent_of_their_mean_size": 14.5}, "r²SCAN-D4 against ωB97M-V": {"on_each_member's_sign": {"agree": 3, "disagree": 0}, "on_each_pair's_order": {"agree": 3, "disagree": 0}, "mean_difference": 0.0967, "mean_absolute_difference_as_percent_of_the_mean_size": 0.8, "mean_absolute_difference_in_changes_between_members_as_percent_of_their_mean_size": 16.1}, "B2GP-PLYP-D3(BJ) against ωB97M-V": {"on_each_member's_sign": {"agree": 3, "disagree": 0}, "on_each_pair's_order": {"agree": 3, "disagree": 0}, "mean_difference": 0.0833, "mean_absolute_difference_as_percent_of_the_mean_size": 0.7, "mean_absolute_difference_in_changes_between_members_as_percent_of_their_mean_size": 19.4}}}, {"quantity": "the threshold at 0 K of dissociative attachment, with the electron on what remains, in eV", "methods_and_checks": ["A threshold is the least energy that an electron has to bring for the parts at rest, with no barrier or resonance calculated, and a negative one means that the step gives out energy. Single points in PySCF, in a triple-zeta basis with diffuse functions (quadruple zeta for CCSD(T)), on ωB97X-D3(BJ) structures, with a shared spin–orbit shift and, unless the value is vertical, zero-point energy. A member may never have been made. Each ion has the lowest form that any start reached. Other isomers weren't searched for, and may lie lower. Thresholds of attachment aren't checked against measurements."], "members": [{"member": "e⁻ + V(NtBu)Br3 → V(NtBu)Br2⁻ + Br", "note": "ωB97M-V lies 0.43 eV outside the other functionals' range for this value, so the main value is unsure. In smaller compounds of transition metals where it did so, CCSD(T) usually lay towards the others. The double hybrid lies 0.75 eV outside the other functionals' range for this value. Either side may be wrong, as where one determinant describes a species badly.", "ωB97M-V": 0.0, "PBE0-D3(BJ)": 0.43, "r²SCAN-D4": 1.06, "B2GP-PLYP-D3(BJ)": 1.8}, {"member": "e⁻ + Nb(NtBu)Br3 → Nb(NtBu)Br2⁻ + Br", "ωB97M-V": 1.9, "PBE0-D3(BJ)": 2.15, "r²SCAN-D4": 2.32, "B2GP-PLYP-D3(BJ)": 2.51}, {"member": "e⁻ + Ta(NtBu)Br3 → Ta(NtBu)Br2⁻ + Br", "note": "The triplet of Ta(NtBu)Br2⁻ lies too close to its singlet to be sure of its spin. In ωB97M-V, Ta(NtBu)Br2⁻ is a mixture of spins (⟨S²⟩ is 0.21, against 0.00 for a pure singlet), and no energy is corrected for that.", "ωB97M-V": 2.57, "PBE0-D3(BJ)": 2.85, "r²SCAN-D4": 2.89, "B2GP-PLYP-D3(BJ)": 3.01}], "agreement": {"margin": 0.05, "all methods": {"on_each_member's_sign": {"agree": 2, "disagree": 0, "too_close_to_tell": 1}, "on_each_pair's_order": {"agree": 3, "disagree": 0}}, "PBE0-D3(BJ) against ωB97M-V": {"on_each_member's_sign": {"agree": 2, "disagree": 0, "too_close_to_tell": 1}, "on_each_pair's_order": {"agree": 3, "disagree": 0}, "mean_difference": 0.32, "mean_absolute_difference_as_percent_of_the_mean_size": 21.5, "mean_absolute_difference_in_changes_between_members_as_percent_of_their_mean_size": 7.0}, "r²SCAN-D4 against ωB97M-V": {"on_each_member's_sign": {"agree": 2, "disagree": 0, "too_close_to_tell": 1}, "on_each_pair's_order": {"agree": 3, "disagree": 0}, "mean_difference": 0.6, "mean_absolute_difference_as_percent_of_the_mean_size": 40.3, "mean_absolute_difference_in_changes_between_members_as_percent_of_their_mean_size": 28.8}, "B2GP-PLYP-D3(BJ) against ωB97M-V": {"on_each_member's_sign": {"agree": 2, "disagree": 0, "too_close_to_tell": 1}, "on_each_pair's_order": {"agree": 3, "disagree": 0}, "mean_difference": 0.95, "mean_absolute_difference_as_percent_of_the_mean_size": 63.8, "mean_absolute_difference_in_changes_between_members_as_percent_of_their_mean_size": 52.9}}}]}